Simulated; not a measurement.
{"formula": "Cs2RbKI4", "space_group": "P2/m", "property": "band gap", "method": {"name": "HSE06, without phonons or spin–orbit coupling, but for the values that name the coupling", "program": "dft"}, "notes": ["The change that spin–orbit coupling makes to the gap is from HSE06 made self-consistent with it."], "structure": {"cell": {"a": 9.045, "b": 5.219, "c": 9.14, "beta": 109.23}, "sites": [["Cs", "1a", 0, 0, 0], ["Cs", "1e", 0.5, 0.5, 0], ["Rb", "1f", 0, 0.5, 0.5], ["K", "1g", 0.5, 0, 0.5], ["I", "2m", 0.2492, 0, 0.7309], ["I", "2n", 0.2627, 0.5, 0.2724]], "relaxed_in": "r²SCAN+rVV10", "starting_structure": "a calculated one from the Alexandria database"}, "values": {"band_gap_eV": 4.93, "gap_type": "direct", "valence_top_at": "Γ", "conduction_bottom_at": "Γ", "least_direct_gap_eV": 4.93, "band_gap_with_spin_orbit_eV": 4.59, "least_direct_gap_with_spin_orbit_eV": 4.59}, "ground_state": {"method": "r²SCAN+rVV10", "program": "dft", "energy_above_hull_meV_per_atom": 26, "band_gap_eV": 4.41, "band_gap_with_spin_orbit_eV": 4.11, "magnetic_order": "none"}, "notes_on_the_results": {"on_the_method": {"known_error": "In our tests on ten ionic halides to which it gave 4 to 6 eV, HSE06 was 1.1 to 2.6 eV narrower than the measured band gap."}}, "run_times": {"this_property": ["HSE06 single point with band energies (8 atoms, 12 k-points, bands at 5 k-points): 8 s on 16 vCPUs (Intel Xeon).", "HSE06 single point (8 atoms, 12 k-points): 6 s on 16 vCPUs (Intel Xeon).", "HSE06+SOC single point (8 atoms, 12 k-points): 39 s on 16 vCPUs (AMD EPYC).", "Together these used 14 vCPU-minutes."]}}